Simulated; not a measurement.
{"formula": "La6Au2ON", "space_group": "P2_1/c", "property": "Bader charges", "method": {"name": "r²SCAN+rVV10, with Bader's analysis of the density", "program": "our DFT code", "known_error": "In our tests on over 100 crystals, our DFT code's and VASP's mean charges of an element differed by 0.01 e in the median, and by about 0.3 e at most, in perchlorates, where our DFT code's match a calculation with all the electrons."}, "notes": ["A Bader charge is not an oxidation state: in a salt it's usually smaller, and in an alloy it also counts how the atoms share the space.", "Our own script averages the atoms' charges, and gives any maximum of the density on a bond between two like atoms of a non-metal or metalloid to those atoms.", "Electrons between the atoms, as in an electride, count as an atom's unless the density has a maximum there.", "The values leave out spin–orbit coupling."], "structure": {"cell": {"a": 6.881, "b": 7.269, "c": 12.192, "beta": 124.14}, "sites": [["La", "4e", 0.1541, 0.2051, 0.4507], ["La", "4e", 0.2529, 0.7088, 0.4519], ["La", "4e", 0.3563, 0.0218, 0.2528], ["Au", "4e", 0.2103, 0.0684, 0.7489], ["O", "2a", 0, 0, 0], ["N", "2d", 0.5, 0, 0.5]], "relaxed_in": "r²SCAN+rVV10", "starting_structure": "a calculated one from the Alexandria database"}, "values": {"mean_charges_e": {"La": 1.29, "Au": -2.22, "O": -1.46, "N": -1.83}, "mean_basin_volumes_Å3": {"La": 24.8, "Au": 37.2, "O": 13.9, "N": 15.3}}, "ground_state": {"method": "r²SCAN+rVV10", "program": "our DFT code", "energy_above_hull_meV_per_atom": 11, "magnetic_order": "none"}, "run_times": {"this_property": ["Our DFT code, r²SCAN+rVV10 single point with Bader charges (20 atoms, 200 k-points): 64 s on 16 vCPUs (Intel Xeon)."]}}